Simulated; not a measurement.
{"formula": "RbPaCl5", "space_group": "C2/c", "property": "magnetic ground state among collinear orders", "method": {"name": "r²SCAN+rVV10", "program": "dft", "known_error": "On compounds of Ce, Yb and the actinides in our tests, it told rightly whether a magnet has a net moment or is an antiferromagnet in 29 of 41, and gave moments to 30 of 43 that have no magnetic order. Its competing phases and elements may have used any of our builds. Put on one zero, their energies agreed within 0.13 meV per atom in nine of ten, but about one magnetic run in fifty ended in another state."}, "notes": ["The moments are spins alone, and a site's is that within a sphere whose radius is about 0.4 of its atom's shortest bond.", "The values with spin–orbit coupling rest on a further run, with no atom moved and the spins started along c. All the others leave it out.", "Few compounds of Pa have been made, so a missing competing phase is likelier than usual.", "A partly filled 5f shell has several states in r²SCAN, and a calculation can end in one that is up to 0.1 eV per atom above the lowest, with another gap and another ranking of the magnetic orders.", "The moments on protactinium are the spins alone, without the orbital moment, which opposes the spin and is usually as large or larger. The real moments on protactinium, and their order, may be quite different, or they may vanish.", "r²SCAN puts the filled 5f levels of protactinium too high and the empty ones too low, so the real gap may be much wider than r²SCAN's, as it was by 1.5 to 2 eV in our tests of three dioxides.", "With spin–orbit coupling a gap in r²SCAN+rVV10 is usually too narrow, so it needn't be nearer the real one than the gap without."], "caution": "Some of these results are doubtful; see the notes after them.", "values": {"magnetic_order": "antiferromagnetic", "kind_of_order_is_decided_in_this_method": false, "net_moment_μB_per_formula_unit": 0.0, "site_moments_μB": {"Pa": [0.91, -0.91]}, "with_spin_orbit": {"sizes_of_spin_moments_μB": {"Pa": 0.84}}, "without_it_on_the_same_k_points": {"sizes_of_spin_moments_μB": {"Pa": 0.91}}, "list_of_orders": [{"order": "the ground state's order (spins opposed in all of the Pa–Pa pairs at 5.55 Å and none at 6.92 Å)", "energy_meV_per_magnetic_atom": -0.4}, {"order": "spins opposed in all of the Pa–Pa pairs at 5.55 Å and half at 6.92 Å", "energy_meV_per_magnetic_atom": -0.4}, {"order": "spins opposed in all of the Pa–Pa pairs at 5.55 Å and all at 6.92 Å", "energy_meV_per_magnetic_atom": -0.3}, {"order": "spins opposed in half of the Pa–Pa pairs at 5.55 Å and none at 6.92 Å", "energy_meV_per_magnetic_atom": -0.2}, {"order": "parallel spins", "energy_meV_per_magnetic_atom": 0}]}, "structure": {"cell": {"a": 11.662, "b": 7.451, "c": 11.1, "beta": 114.2}, "sites": [["Rb", "4e", 0, 0.5025, 0.25], ["Pa", "4a", 0, 0, 0], ["Cl", "4e", 0, 0.0364, 0.25], ["Cl", "8f", 0.1185, 0.3064, 1.0396], ["Cl", "8f", 0.2055, 0.1783, 0.6205]], "relaxed_in": "r²SCAN+rVV10", "starting_structure": "a calculated one from the Alexandria database"}, "ground_state": {"method": "r²SCAN+rVV10", "program": "dft", "energy_above_hull_meV_per_atom": 59}, "notes_on_the_results": {"notes": ["By their coarse meshes of k-points, the list's energies can be several meV off.", "The lowest orders that were compared lie within 1 meV per magnetic atom of each other, so in this method the crystal would order only below about 10 K, if at all, unless other pairs of spins couple more strongly.", "The crystal's relaxation moved far from the starting structure.", "The magnetic order is undecided, since the lowest states are too close to rank with confidence. One of them has a net moment of 1.0 μB per formula unit, and the values are for another. Spins are opposed in all of the Pa–Pa pairs at 5.55 Å and in none at 6.92 Å. The spins form alternating (001) layers, 5.1 Å apart. The pairs that Cl bridges at over 140° are Pa–Cl–Pa at 5.55 Å (169°), all opposed.", "This is the lowest state found from 13 collinear starts. The list's distances and energies, per Pa, are from rougher runs with fewer k-points, on the structure relaxed from parallel spins. With the full k-points, and relaxed only where that promised a gain, this state lies 0.4 meV per Pa below parallel spins. Relaxing this order promised next to no gain, so its structure is the one to which the parallel start relaxed. The gap depends on the order: in r²SCAN+rVV10 and on the same k-points, another state, with a net moment of 1.0 μB per formula unit, has a gap that is 0.14 eV narrower. The list leaves out further states, from −0.1 up."]}}